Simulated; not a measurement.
{"reaction": "TaCl4(NHiPr) → TaHCl4 + HN=CMe2", "what": "β-Hydride elimination from NHiPr in tetrachloro(isopropylamido)tantalum, in the gas", "ligands": {"NHiPr": "isopropylamido"}, "about": "Each species is calculated as one uncharged molecule in vacuum, in its lowest form found, whatever its form in a real solid, liquid or vapour. Molecules are chosen to fill series, and some have never been made.", "series": ["β-Hydride elimination from X in TaCl4X, in the gas"], "method": {"program": "The DFT code, in Gaussian basis sets, with all electrons and scalar relativity (X2C).", "structures": "Shapes, conformers and spins were searched with the learned potential OrbMol-v2. The lowest few of each spin were then relaxed in PBE0-D3(BJ), which also gave the harmonic vibrations. That used x2c-TZVPPall on C and H, and the energies' basis on other atoms.", "energies": "Single points on those structures, each with a search for lower electronic states, in x2c-TZVPPall (quadruple zeta from K on) with added diffuse functions, and with no counterpoise correction. Open shells are unrestricted, and so is a singlet where that lowers it. Each species has the spin that is lowest in ωB97M-V, which is the main method. ωB97M(2) is a double hybrid.", "CCSD(T)": "On restricted Hartree–Fock orbitals, in x2c-TZVPPall, plus MP2's change on going to x2c-QZVPPall with added diffuse functions. Hf to Hg instead have cc-pwCVTZ-PP and cc-pwCVQZ-PP, with core potentials. The valence is correlated, with any shells just under it, and the rest is frozen. It isn't extrapolated to a complete basis.", "thermal_terms": "An ideal gas at 1 bar, of rigid rotors with PBE0-D3(BJ)'s unscaled harmonic vibrations. The entropy of modes under about 100 cm⁻¹ is damped by Grimme's formula. Only one conformer counts, so entropies and free energies of floppy molecules are rough. All the methods share these terms, and the spin–orbit shift.", "charges_and_bond_orders": "Intrinsic charges and spin populations come from the DFT code's own form of intrinsic atomic orbitals, and bond orders are Wiberg–Mayer indices in similar orbitals.", "spin_orbit_coupling": "Its shift is that of self-consistent two-component PBE0, in a triple-zeta basis with spin–orbit core potentials on heavy atoms. A light degenerate radical has its first-order lowering instead, and a free F, Cl or Br atom has its hydride's shift plus that lowering (an atom's from the DFT code's built-in PBE atom)."}, "check_against_measurements": "This kind of step is unchecked, as the check had no such case. On 16 measured enthalpies of reductive elimination (of H2, CH4, SiH4 or a halogen, mostly from groups 13 and 14), ωB97M-V is off by a mean of 11 kJ/mol (3.7%), and passes the marks that were set beforehand.", "check_of_the_search": "Of 139 random reactions that were searched again, with 2.5 times the effort and other random starts, 0 of 263 species and 2 of 32 saddles came out over 4 kJ/mol lower. The largest fall in a barrier was 41 kJ/mol (13%). The reaction enthalpies moved by a mean of 0.1 kJ/mol (0.04%). That leaves out 1 whose repeat hadn't ended.", "products_less_reactants": {"enthalpy_at_298_K_kJ_per_mol": {"ωB97M-V": 191.5, "PBE0-D3(BJ)": 199.0, "r²SCAN-D4": 194.4, "ωB97M(2)": 201.6, "CCSD(T)": 200.5}, "agreement": "The 5 values agree on its sign. They span 10 kJ/mol, or 5% of ωB97M-V's.", "its_parts_kJ_per_mol": {"ωB97M-V electronic energy": 207.8, "spin–orbit shift": -0.5, "PBE0-D3(BJ) zero-point energy": -16.1, "heating to 298 K": 0.3}, "PBE0-D3(BJ)_entropy_at_298_K_J_per_mol_K": 175, "ωB97M-V_Gibbs_energy_at_1_bar_kJ_per_mol": {"298 K": 139, "500 K": 102, "700 K": 65}, "D3(BJ)_dispersion's_part_of_PBE0's_value_kJ_per_mol": 18.0}, "barrier": {"path": "One step, in the reactant's spin, in which a hydrogen moves from the ligand's β carbon to the centre, through a four-membered ring. No other mechanism was searched, and one may be faster.", "search": "It's the lowest found in 16 tries with the learned potential OrbMol-v2, refined in PBE0-D3(BJ). Only the potential's own saddle, which lies close by, was followed downhill to both sides.", "check_against_measurements": "This reaction counts as unchecked, as the check had too few cases like it. A check on 9 measured activation energies (of β-hydride elimination from alkyls of B, Al and Ga, and of the decay of SiH4, Si2H6 and GeH4) missed its marks, as only 5 gave a saddle in PBE0. With ωB97M-V added for such saddles, 9 of the same cases give one, and ωB97M-V is off by a mean of 10 kJ/mol (6.3%), and most on Si2H6, whose saddle lies under its products. Its changes between like molecules are 83% off, and too few are clear for a verdict.", "notes": ["In enthalpy the saddle lies below the separate products, so parting those takes more than this barrier."], "from_the_separate_reactants_to_the_saddle_without_tunnelling": {"enthalpy_at_298_K_kJ_per_mol": {"ωB97M-V": 149.4, "PBE0-D3(BJ)": 153.8, "r²SCAN-D4": 148.2, "ωB97M(2)": 153.8, "CCSD(T)": 158.0}, "agreement": "The 5 values agree on its sign. They span 10 kJ/mol, or 7% of ωB97M-V's.", "its_parts_kJ_per_mol": {"ωB97M-V electronic energy": 163.8, "spin–orbit shift": 0.3, "PBE0-D3(BJ) zero-point energy": -13.3, "heating to 298 K": -1.3}, "PBE0-D3(BJ)_entropy_at_298_K_J_per_mol_K": -11, "ωB97M-V_Gibbs_energy_at_1_bar_kJ_per_mol": {"298 K": 153, "500 K": 154, "700 K": 156}, "D3(BJ)_dispersion's_part_of_PBE0's_value_kJ_per_mol": -5.6}, "saddle_in_PBE0-D3(BJ)": {"imaginary_wavenumber_cm⁻¹": 318, "breaking": [{"bond": "C–H", "length_Å": 1.836, "order": 0.19}, {"bond": "Ta–N", "length_Å": 2.2, "order": 0.53}], "forming": [{"bond": "Ta–H", "length_Å": 1.815, "order": 0.57}], "moving_hydrogen's_intrinsic_charge_e": -0.19, "centre's_intrinsic_charge_e": 1.28, "atoms_Å": "Ta 0.000 0.000 0.000; Cl -0.765 2.134 0.340; Cl 2.282 0.145 -0.323; Cl -0.750 0.085 -2.182; Cl 0.149 -0.276 2.324; C -1.751 -2.906 -1.029; C -0.795 -2.608 0.078; C -1.081 -3.280 1.380; N 0.412 -2.150 -0.216; H -1.643 -3.976 -1.239; H -2.783 -2.728 -0.731; H -1.516 -2.353 -1.931; H -1.518 -0.939 0.326; H -2.134 -3.197 1.644; H -0.855 -4.343 1.251; H -0.468 -2.881 2.185; H 1.082 -2.329 0.529"}}, "rates": {"method": "Transition-state theory for this one path, with no tunnelling or recrossing. It's capped where the step or its reverse would outrun the collisions of hard spheres 5 Å across. It's the forward rate alone, in the high-pressure limit, so a small molecule at a reactor's pressure can be far slower, and a surface far faster. The rates aren't checked against measurements, and an error of 10 kJ/mol changes one 8-fold at 300 °C. The methods share their entropies, whose error can be tenfold too, and isn't in the spread.", "200 °C": {"log10_of_the_rate_per_s": {"ωB97M-V": -4.0, "PBE0-D3(BJ)": -4.5, "r²SCAN-D4": -3.9, "ωB97M(2)": -4.5, "CCSD(T)": -4.9}, "spread_across_methods_in_powers_of_ten": 1.1, "in_ωB97M-V": {"set_by": "the saddle", "ΔH_kJ_per_mol": 149, "log10_of_the_prefactor_of_exp(−ΔH/RT)_per_s": 12.4}}, "300 °C": {"log10_of_the_rate_per_s": {"ωB97M-V": -1.0, "PBE0-D3(BJ)": -1.4, "r²SCAN-D4": -0.9, "ωB97M(2)": -1.4, "CCSD(T)": -1.8}, "spread_across_methods_in_powers_of_ten": 0.9, "in_ωB97M-V": {"set_by": "the saddle", "ΔH_kJ_per_mol": 149, "log10_of_the_prefactor_of_exp(−ΔH/RT)_per_s": 12.5}}, "400 °C": {"log10_of_the_rate_per_s": {"ωB97M-V": 1.1, "PBE0-D3(BJ)": 0.8, "r²SCAN-D4": 1.2, "ωB97M(2)": 0.8, "CCSD(T)": 0.4}, "spread_across_methods_in_powers_of_ten": 0.8, "in_ωB97M-V": {"set_by": "the saddle", "ΔH_kJ_per_mol": 148, "log10_of_the_prefactor_of_exp(−ΔH/RT)_per_s": 12.6}}}, "species": [{"species": "TaCl4(NHiPr)", "name": "tetrachloro(isopropylamido)tantalum", "formula": "C3H8Cl4NTa", "spin": "singlet", "starts_relaxed": {"by the learned potential": 32, "by DFT, until clearly higher": 1}, "in_PBE0-D3(BJ)": {"bonds_to_the_centre": [{"ligand": "Cl", "count": 2, "distances_Å": {"Ta–Cl": 2.294}, "bond_order": 0.96, "relaxed_force_constant_N_per_m": 233, "ligand's_intrinsic_charge_e": -0.31}, {"ligand": "Cl", "count": 1, "distances_Å": {"Ta–Cl": 2.318}, "bond_order": 0.94, "relaxed_force_constant_N_per_m": 216, "ligand's_intrinsic_charge_e": -0.31}, {"ligand": "Cl", "count": 1, "distances_Å": {"Ta–Cl": 2.331}, "bond_order": 0.9, "relaxed_force_constant_N_per_m": 206, "ligand's_intrinsic_charge_e": -0.34}, {"ligand": "NHiPr", "count": 1, "distances_Å": {"Ta–N": 1.926}, "bond_order": 1.2, "relaxed_force_constant_N_per_m": 390, "ligand's_intrinsic_charge_e": -0.1}], "angles_degrees": {"Cl–Ta–Cl": [91, 126, 177], "Cl–Ta–N": [88, 89, 117]}, "centre's_charge_e": {"intrinsic": 1.38, "Bader": 2.64}, "dipole_moment_D": 3.62, "highest_filled_level_eV": -8.16, "orbital_gap_eV": 4.97, "zero_point_energy_kJ_per_mol": 304.2, "entropy_at_298_K_J_per_mol_K": 502, "strongest_harmonic_infrared_bands_[cm⁻¹,km/mol]": [[358, 169], [391, 134], [569, 63], [1134, 131], [1396, 88]], "atoms_Å": "Ta 0.000 0.000 0.000; Cl -0.461 1.564 1.614; Cl 1.175 0.365 -1.937; Cl -1.987 0.490 -1.089; Cl 1.963 -0.609 1.101; C -1.636 -3.404 -1.244; C -1.858 -2.561 0.001; C -2.238 -3.404 1.205; N -0.653 -1.785 0.308; H -0.819 -4.113 -1.091; H -2.537 -3.970 -1.485; H -1.387 -2.772 -2.097; H -2.655 -1.844 -0.196; H -3.154 -3.960 1.004; H -1.453 -4.129 1.436; H -2.399 -2.779 2.085; H 0.035 -2.373 0.767"}}, {"species": "TaHCl4", "name": "tetrachlorohydridotantalum", "formula": "HCl4Ta", "spin": "singlet", "starts_relaxed": {"by the learned potential": 16, "by DFT, until clearly higher": 3}, "in_PBE0-D3(BJ)": {"bonds_to_the_centre": [{"ligand": "H", "count": 1, "distances_Å": {"Ta–H": 1.722}, "bond_order": 0.84, "relaxed_force_constant_N_per_m": 228, "ligand's_intrinsic_charge_e": -0.16}, {"ligand": "Cl", "count": 2, "distances_Å": {"Ta–Cl": 2.29}, "bond_order": 1.01, "relaxed_force_constant_N_per_m": 252, "ligand's_intrinsic_charge_e": -0.28}, {"ligand": "Cl", "count": 2, "distances_Å": {"Ta–Cl": 2.26}, "bond_order": 1.07, "relaxed_force_constant_N_per_m": 268, "ligand's_intrinsic_charge_e": -0.25}], "angles_degrees": {"Cl–Ta–Cl": [96, 122, 157], "Cl–Ta–H": [78, 119]}, "centre's_charge_e": {"intrinsic": 1.21, "Bader": 2.47}, "dipole_moment_D": 0.45, "highest_filled_level_eV": -8.66, "orbital_gap_eV": 5.42, "zero_point_energy_kJ_per_mol": 33.9, "entropy_at_298_K_J_per_mol_K": 381, "strongest_harmonic_infrared_bands_[cm⁻¹,km/mol]": [[368, 20], [383, 256], [409, 11], [906, 17], [1986, 88]], "atoms_Å": "Ta 0.000 0.000 0.000; H 0.245 1.136 -1.271; Cl 2.252 -0.191 -0.365; Cl -2.119 0.804 -0.321; Cl -0.493 -2.144 -0.519; Cl 0.180 0.693 2.144"}}, {"species": "HN=CMe2", "name": "2-propanimine", "formula": "C3H7N", "smiles": "CC(C)=N", "spin": "singlet"}], "run_times": ["search over shapes, conformers and spins, with the learned potential OrbMol-v2, 3 runs (6 to 17 atoms): 20 to 187 s each on 4 vCPUs (AMD EPYC).", "PBE0-D3(BJ) relaxations and vibrations, in the DFT code (17 atoms): 610 s on 8 vCPUs (AMD EPYC).", "single points in four functionals, with PBE0's charges and bond orders, in the DFT code, 2 runs (17 atoms): 214 to 285 s each on 8 vCPUs (AMD EPYC, Intel Xeon).", "PBE0-D3(BJ) relaxations and vibrations, in the DFT code, 2 runs (6 to 11 atoms): 34 to 422 s each on 4 vCPUs (AMD EPYC).", "single points in four functionals, with PBE0's charges and bond orders, in the DFT code, 2 runs (6 to 11 atoms): 56 to 115 s each on 4 vCPUs (AMD EPYC).", "PBE0 single points without and with spin–orbit coupling, in the DFT code, 2 runs (17 atoms): 36 to 38 s each on 8 vCPUs (AMD EPYC, Intel Xeon).", "CCSD(T) in a triple-zeta basis, and MP2 in a quadruple-zeta one, in the DFT code, 2 runs (17 atoms): 572 to 652 s each on 32 vCPUs (AMD EPYC).", "PBE0 single points without and with spin–orbit coupling, in the DFT code, 2 runs (6 to 11 atoms): 6 to 10 s each on 4 vCPUs (AMD EPYC).", "CCSD(T) in a triple-zeta basis, and MP2 in a quadruple-zeta one, in the DFT code (6 atoms): 32 s on 16 vCPUs (AMD EPYC).", "CCSD(T) in a triple-zeta basis, and MP2 in a quadruple-zeta one, in the DFT code (11 atoms): 25 s on 8 vCPUs (AMD EPYC).", "search for the saddle point, with the learned potential OrbMol-v2 (17 atoms): 163 s on 4 vCPUs (AMD EPYC).", "PBE0-D3(BJ) saddle search and vibrations, in the DFT code (17 atoms): 317 s on 8 vCPUs (AMD EPYC)."]}